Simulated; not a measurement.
{"formula": "AgMo3O6(PO4)2", "space_group": "P2_1/m", "property": "electronic permittivity and Born charges", "method": {"name": "HSE06 perturbation theory, with the ions held, on the structure from r²SCAN+U (U = 2.7 eV on Mo), in its magnetic order", "program": "dft", "known_error": "In our tests of HSE06 on 15 magnetic insulators, beside four in which it gave no value or didn't finish, the electronic permittivity was typically 6% from the measured one, and no crystal's mean error was much over 10%, except in two compounds of Eu, whose values were 20 and 51% too high, but no tested crystal had a moment on a 4d or 5d metal."}, "notes": ["The indices and the reflectance, at normal incidence, hold well below the gap and above the vibrations, and the polarisability is by Clausius and Mossotti's relation. A single permittivity is a mean over directions, and the single index and the reflectance follow from the mean electronic permittivity. The principal indices are listed lowest first, and the birefringence is their spread.", "Tensors have x along a and y in the plane of a and b, and a Born tensor is that of the atom at its site's listed position, with a row for each direction of the field. An element's sites are numbered in the structure's order.", "The structure's stability wasn't tested in HSE06.", "The remaining notes are on the crystal's structure and ground state.", "The gap in r²SCAN+U may be too narrow, but a U on Mo or W can also open a gap in a crystal that is really a metal.", "r²SCAN+U can choose the wrong magnetic order, or give one to a crystal that really has none.", "A U can give moments to a compound with one d electron that really has none, as it does the metal SrVO₃, and VO₂, whose ions really pair."], "caution": "The crystal's structure or ground state is in some doubt; see the notes after the results.", "values": {"electronic_permittivity": 3.93, "refractive_index": 1.98, "principal_refractive_indices": [1.866, 1.932, 2.141], "birefringence": 0.274, "reflectance_below_the_gap": 0.109, "electronic_polarisability_Å3_per_formula_unit": 30.3, "electronic_permittivity_tensor": [[3.84, 0, -0.51], [0, 3.73, 0], [-0.51, 0, 4.23]], "born_charges_e": [{"site": "Ag", "mean": 1.57, "tensor": [[1.7, 0, 0.1], [0, 1.48, 0], [-0.04, 0, 1.53]]}, {"site": "Mo1", "mean": 5.3, "tensor": [[5.68, 0, -1.23], [0, 3.73, 0], [-1.16, 0, 6.51]]}, {"site": "Mo2", "mean": 4.68, "tensor": [[4.02, 0, -0.54], [0, 5.43, 0], [0.07, 0, 4.59]]}, {"site": "Mo3", "mean": 6.07, "tensor": [[6.54, 0, -0.92], [0, 6.54, 0], [-1.54, 0, 5.13]]}, {"site": "P1", "mean": 4.34, "tensor": [[3.66, 0, 0.18], [0, 5.07, 0], [-0.57, 0, 4.3]]}, {"site": "P2", "mean": 4.79, "tensor": [[3.53, 0, -0.05], [0, 5.34, 0], [-0.46, 0, 5.51]]}, {"site": "O1", "mean": -2.03, "tensor": [[-1.61, 0, 0.86], [0, -0.92, 0], [1.28, 0, -3.57]]}, {"site": "O2", "mean": -2.29, "tensor": [[-1.29, 0, 1.16], [0, -1.21, 0], [0.99, 0, -4.36]]}, {"site": "O3", "mean": -2.12, "tensor": [[-1.33, 0, -0.89], [0, -1.16, 0], [-1.65, 0, -3.87]]}, {"site": "O4", "mean": -1.87, "tensor": [[-2.49, 0, -0.24], [0, -1.23, 0], [-0.24, 0, -1.89]]}, {"site": "O5", "mean": -2.67, "tensor": [[-6.13, 0, 0.83], [0, -0.81, 0], [1.99, 0, -1.07]]}, {"site": "O6", "mean": -1.65, "tensor": [[-1.64, 0, 0.97], [0, -0.84, 0], [1.02, 0, -2.48]]}, {"site": "O7", "mean": -1.44, "tensor": [[-2.32, 0, 0.97], [0, -0.68, 0], [1.02, 0, -1.33]]}, {"site": "O8", "mean": -1.41, "tensor": [[-1.08, 0, -0.78], [0, -0.76, 0], [-0.89, 0, -2.4]]}, {"site": "O9", "mean": -1.3, "tensor": [[-1.06, -0.99, -0.03], [-0.96, -1.89, -0.2], [0.06, 0.27, -0.95]]}, {"site": "O10", "mean": -2.26, "tensor": [[-1.53, -0.45, 0.06], [-0.96, -4.2, -0.26], [0.12, 0.35, -1.05]]}, {"site": "O11", "mean": -2.07, "tensor": [[-1.02, 0.02, -0.23], [-0.43, -3.89, -0.62], [-0.09, -0.91, -1.29]]}]}, "structure": {"cell": {"a": 8.147, "b": 6.404, "c": 10.541, "beta": 110.93}, "sites": [["Ag", "2e", -0.016, 0.25, 0.2333], ["Mo", "2e", 0.3292, 0.25, 0.8765], ["Mo", "2e", 0.7485, 0.25, 0.5059], ["Mo", "2e", 0.7647, 0.25, 0.8289], ["P", "2e", 0.3435, 0.25, 0.5607], ["P", "2e", 0.3775, 0.25, 0.1999], ["O", "2e", 0.2747, 0.25, 0.6782], ["O", "2e", 0.4452, 0.25, 0.0814], ["O", "2e", 0.5332, 0.25, 0.3329], ["O", "2e", 0.5443, 0.25, 0.6139], ["O", "2e", 0.5696, 0.25, 0.8836], ["O", "2e", 0.8736, 0.25, 0.7022], ["O", "2e", 0.9026, 0.25, 0.4345], ["O", "2e", 0.9369, 0.25, 0.9756], ["O", "4f", 0.2079, 0.0307, 0.8709], ["O", "4f", 0.2581, 0.06, 0.1906], ["O", "4f", 0.2693, 0.0594, 0.4706]], "relaxed_in": "r²SCAN+U (U = 2.7 eV on Mo)", "starting_structure": "a measured one from the Crystallography Open Database"}, "ground_state": {"method": "r²SCAN+U", "program": "dft", "energy_above_hull_meV_per_atom": 4, "magnetic_order": "ferromagnetic", "kind_of_order_is_decided_in_this_method": false}, "notes_on_the_results": {"notes": ["The remaining notes are on the crystal's structure and ground state.", "The magnetic order is undecided, since the lowest states are too close to rank with confidence.", "The gap depends on the order: in r²SCAN+U and on the same k-points, another state, with opposed spins and no net moment, has a gap that is 0.16 eV wider."]}, "run_times": {"this_property": ["HSE06 single point (40 atoms, 12 k-points, spin-polarised): 7.6 min on 16 vCPUs (AMD EPYC).", "HSE06 DFPT permittivity and Born charges with their ground state (40 atoms, 12 k-points, further k-points of its own for the field's response, spin-polarised): 11 min on 32 vCPUs (AMD EPYC).", "Together these used 8.1 vCPU-hours."]}}